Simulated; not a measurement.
{"formula": "ZnIn5S8", "space_group": "F-43m", "property": "relaxed structure and formation energy", "method": {"name": "r²SCAN", "program": "dft", "known_error": "On compounds other than oxides and halides in our tests, it missed measured formation enthalpies by 0.06 eV per atom and volumes by 1.6% on average. Its competing phases and elements may have used any of our builds. Put on one zero, their energies agreed within 0.13 meV per atom in nine of ten, but about one magnetic run in fifty ended in another state."}, "notes": ["A learned potential took the relaxation's first steps, and DFT finished it. No distortion of lower symmetry was looked for, except any that an order of spins or orbitals brings, so the crystal may be unstable against one.", "The hull is built from a list of measured and predicted phases of these elements, in the same method. Most of those were relaxed by a learned potential and then loosely by DFT, which in a few left the potential's cell as it was.", "The states at the Fermi level are averaged over about 0.1 eV.", "A label such as In1 counts that element's sites, in the structure's order.", "The formation energy is relative to hcp Zn, tetragonal In and orthorhombic S₈.", "Our list of phases has no other structure of this formula, so none was compared."], "structure": {"cell": {"a": 10.836}, "sites": [["Zn", "4a", 0, 0, 0], ["In", "4c", 0.25, 0.25, 0.25], ["In", "16e", 0.6274, 0.6274, 0.6274], ["S", "16e", 0.3834, 0.3834, 0.3834], ["S", "16e", 0.8716, 0.8716, 0.8716]], "relaxed_in": "r²SCAN", "before_relaxation": {"source": "a calculated one from the Alexandria database", "space_group": "F-43m", "cell": {"a": 10.946}, "sites": [["Zn", "4a", 0, 0, 0], ["In", "4c", 0.25, 0.25, 0.25], ["In", "16e", 0.6274, 0.6274, 0.6274], ["S", "16e", 0.3839, 0.3839, 0.3839], ["S", "16e", 0.8713, 0.8713, 0.8713]]}}, "values": {"formation_energy_eV_per_atom": -0.745, "energy_above_hull_meV_per_atom": 44, "cohesive_energy_eV_per_atom": 3.4, "band_gap_eV": 0.0, "states_at_fermi_level_per_eV_per_atom": 0.2, "unenhanced_sommerfeld_coefficient_mJ_per_K2_per_mol_of_atoms": 0.48, "density_g_per_cm3": 4.68, "volume_Å3_per_atom": 22.72, "magnetic_order": "none", "dimensions_of_bonding": 3, "is_polar": false, "nearest_neighbours_Å": {"Zn–S": 2.41, "In–S": 2.5}, "neighbours": {"Zn": "4 S at 2.41 Å [ZnS₄ tetrahedron]", "In1": "4 S at 2.50 Å [InS₄ tetrahedron]", "In2": "6 S at 2.65 Å [InS₆ octahedron, angles 85 to 93°]", "S1": "4 In (1 at 2.50 and 3 at 2.65 Å)", "S2": "1 Zn at 2.41 Å and 3 In at 2.65 Å"}, "shortest_distances_of_other_pairs_Å": {"In–In": 3.76}, "lowest_mixture_of_other_formulas": [{"formula": "In2S3", "space_group": "I4_1/amd", "share_of_atoms": 0.714, "formation_energy_eV_per_atom": -0.767, "structure_is_from": "the Materials Project"}, {"formula": "ZnS", "space_group": "F-43m", "share_of_atoms": 0.143, "formation_energy_eV_per_atom": -0.982, "structure_is_from": "the Materials Project"}, {"formula": "InS", "space_group": "P6_3/mmc", "share_of_atoms": 0.143, "formation_energy_eV_per_atom": -0.707, "structure_is_by_analogy": true}], "energy_above_that_mixture_meV_per_atom": 44}, "notes_on_the_results": {"notes": ["Through its 4 S, Zn shares corners with 12 In. Through its 4 S, In1 shares corners with 12 In (In–S–In 122°). Through its 6 S, In2 shares edges with 6 In, and corners with 3 Zn and 3 In (In–S–In 122°).", "The InS in the mixture lies 5 meV per atom below a measured form, which is in space group Pnnm (COD 1540925).", "The relaxed crystal is itself among the listed phases, one from Alexandria.", "No lower state came from starting with parallel spins.", "Its Fermi level lies about 1.4 eV above a gap of about 1.2 eV, with 1 electron between them for every 14 atoms."]}, "run_times": {"relaxation_and_ground_state": ["The learned potential PET-MAD, first guess at the structure, which DFT may not use (14 atoms): 11 s on 4 vCPUs (AMD EPYC).", "r²SCAN single point, 5 runs (14 atoms): from 8 s (5×5×5 k-mesh, light settings) to 13 s (7×7×7 k-mesh) on 4 vCPUs (AMD EPYC), summing to 54 s.", "r²SCAN relaxation (14 atoms, 5×5×5 k-mesh, 4 steps): 8 s on 16 vCPUs (AMD EPYC).", "r²SCAN single point with band energies (14 atoms, 5×5×5 k-mesh, bands at 47 k-points): 10 s on 16 vCPUs (AMD EPYC).", "Together these used 9.1 vCPU-minutes."]}}